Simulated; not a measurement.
{"formula": "K2Pt(CN)4Cl2", "space_group": "P2_1/c", "property": "electric field gradients and quadrupole couplings", "method": {"name": "r²SCAN", "program": "dft", "known_error": "In our tests on 74 crystals, 83 quadrupole couplings of various elements lay typically 10% from the measured ones, and within 25% four times in five, though small ones can be far off."}, "notes": ["The gradients are for atoms at rest. Vzz is the tensor's principal value of largest size. A coupling is the size of eQVzz/h, for the isotope's tabulated quadrupole moment Q (Stone, IAEA, INDC(NDS)-0833, 2021). A site's number counts its element's sites in the structure's order.", "Spin–orbit coupling is left out, which can move the gradients at and beside Pt. In our tests it moved some heavy elements' by next to nothing, and Bi's in Bi₂Se₃ by over half.", "The remaining notes are on the crystal's structure and ground state.", "In our tests on compounds of Rh, Ir, Pd, Pt or Au with oxygen or a halogen, the gap in r²SCAN was typically 30 to 50% narrower than HSE06's, which may itself be too wide."], "values": {"sites": {"K": {"Vzz_1e21_V_per_m2": 1.03, "asymmetry": 0.14, "isotope": "39K", "quadrupole_coupling_size_MHz": 1.5, "highest_NQR_line_MHz": 0.752}, "Pt": {"Vzz_1e21_V_per_m2": null}, "C1": {"Vzz_1e21_V_per_m2": -4.69, "asymmetry": 0.03}, "C2": {"Vzz_1e21_V_per_m2": -4.65, "asymmetry": 0.03}, "N1": {"Vzz_1e21_V_per_m2": -7.68, "asymmetry": 0.06, "isotope": "14N", "quadrupole_coupling_size_MHz": 3.79, "highest_NQR_line_MHz": 2.9}, "N2": {"Vzz_1e21_V_per_m2": -7.75, "asymmetry": 0.05, "isotope": "14N", "quadrupole_coupling_size_MHz": 3.83, "highest_NQR_line_MHz": 2.92}, "Cl": {"Vzz_1e21_V_per_m2": 32.1, "asymmetry": 0.03, "Vzz_axis": "towards a neighbouring Pt", "isotope": "35Cl", "quadrupole_coupling_size_MHz": 63.4, "highest_NQR_line_MHz": 31.7}}}, "structure": {"cell": {"a": 7.131, "b": 8.98, "c": 8.534, "beta": 106.37}, "sites": [["K", "4e", 0.4838, 0.2271, 0.3742], ["Pt", "2a", 0, 0, 0], ["C", "4e", 0.1945, 0.5517, 0.7127], ["C", "4e", 0.2057, 0.5399, 0.3864], ["N", "4e", 0.315, 0.5787, 0.832], ["N", "4e", 0.3317, 0.5614, 0.3283], ["Cl", "4e", 0.1087, 0.2493, 0.037]], "relaxed_in": "r²SCAN", "starting_structure": "a measured one from the Crystallography Open Database"}, "ground_state": {"method": "r²SCAN", "program": "dft", "energy_above_hull_meV_per_atom": 360, "magnetic_order": "none"}, "notes_on_the_results": {"notes": ["In 10²¹ V/m², Vzz comes out as +53.8 (asymmetry 0.02) at Pt. That isn't given as a value, since it's what is left of large parts that cancel, on which our codes have disagreed.", "Among the atoms of Cl, Vzz lies along 2 different directions.", "By Löwdin's projections, Cl's p orbital along the axis of Vzz holds 1.46 electrons, and the two across it 1.97 each on average. These counts move charge from anions to cations, so they compare only between sites with like neighbours, and to about 0.03 electron. In our tests such counts followed large changes of a gradient, but not always those of about 10%."]}, "run_times": {"this_property": ["r²SCAN single point with electric field gradients (26 atoms, 72 k-points): 13 s on 16 vCPUs (AMD EPYC).", "r²SCAN single point (26 atoms, 72 k-points): 20 s on 16 vCPUs (AMD EPYC).", "Together these used 8.8 vCPU-minutes."]}}